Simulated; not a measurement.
{"formula": "Ca3Cd3CoO8", "space_group": "R-3m", "property": "effective masses", "method": {"name": "r²SCAN+U without spin–orbit coupling or phonons, as the bare bands' conductivity masses, averaged over each edge's carriers at 300 K", "program": "The DFT code and BoltzTraP2 26.3.1", "known_error": "We have no test on magnets, whose masses depend strongly on the functional and the U."}, "notes": ["A carrier's mass is the harmonic mean over directions.", "The distance to the next band is the least at one k-point, among the states within 0.1 eV of the edge.", "The masses are averaged over magnetic domains.", "The moments are held in their order, which a real crystal may have lost at 300 K. Another order, even of nearly the same energy, can halve or double a heavy mass.", "These masses can depend strongly on the U, and with the same U two codes differed by a quarter in one of our tests. Real carriers in such a crystal may hop as small polarons, which are left out.", "The remaining notes are on the crystal's structure and ground state.", "In our tests on oxides, the gap in r²SCAN with a U missed measured ones by 0.5 eV on average, and was about as often too wide as too narrow.", "r²SCAN+U can choose the wrong magnetic order, or give one to a crystal that really has none."], "caution": "Some of these results are doubtful; see the notes after them.", "structure": {"cell": {"a": 6.603, "c": 15.938}, "sites": [["Ca", "9d", 0.5, 0, 0.5], ["Cd", "9e", 0.5, 0, 0], ["Co", "3a", 0, 0, 0], ["O", "6c", 0, 0, 0.2492], ["O", "18h", 0.1394, 0.8606, 0.0694]], "relaxed_in": "r²SCAN+U (U = 2.3 eV on Co)", "starting_structure": "a calculated one from the Alexandria database"}, "values": {"electron_mass_mₑ": 1.6, "electron_masses_by_direction_mₑ": {"in the ab plane": 1.5, "along c": 1.8}, "electron_density_of_states_mass_mₑ": 1.6, "effective_density_of_conduction_states_at_300_K_per_cm3": 5.2e+19, "distance_to_the_next_conduction_band_of_its_spin_eV": 0.22, "hole_mass_mₑ": 1.4, "hole_masses_by_direction_mₑ": {"in the ab plane": 1.3, "along c": 1.7}, "hole_density_of_states_mass_mₑ": 2.8, "effective_density_of_valence_states_at_300_K_per_cm3": 1.2e+20, "distance_to_the_next_valence_band_of_its_spin_eV": 0.0}, "ground_state": {"method": "r²SCAN+U", "program": "dft", "energy_above_hull_meV_per_atom": 55, "magnetic_order": "antiferromagnetic"}, "notes_on_the_results": {"notes": ["The gap of these bands, 1.49 eV, is well under HSE06's, 2.63, but HSE06 can overstate the gaps of such compounds, so either may be the nearer.", "The magnetic cell is twice as large as the crystal's primitive cell. That folds the bands, so the next band can be the same one, brought from another wavevector."]}, "run_times": {"this_property": ["r²SCAN+U single point with band energies, 5 runs (30 atoms, 108 k-points, spin-polarised): from 1.7 min (bands at 45 k-points) to 3.8 min (bands at 320 k-points) on 16 vCPUs (Intel Xeon), summing to 14 min.", "BoltzTraP2, band interpolation and Boltzmann transport (30 atoms, 26 bands, 543 irreducible k-points): 9 s on 4 vCPUs (AMD EPYC).", "Together these used 3.7 vCPU-hours."]}}